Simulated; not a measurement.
{"series": "The resistivity of Al in place of an atom in conductors for wiring", "what_changes": "the conductor, and the site in a compound", "about": "These values are gathered from the members' own records, and the series may have further members that aren't given here. A pair of members is compared in the methods that have both. The methods disagree on it if two put it in opposite orders, each by more than any stated margin, and it's otherwise too close to tell if one is within that margin. Signs are counted likewise. A percentage is null where the mean size is within the margin. Agreement between methods doesn't show that they're right.", "quantities": [{"quantity": "the added resistivity in the dilute limit, in µΩ·cm per at.%, as a mean over directions", "methods_and_checks": ["The cold residual resistivity of a lone relaxed defect, by plane-wave PAW DFT, with no spin–orbit coupling. This method passed its lab check on elemental metals. The main method differed from the measured residual resistivities of 67 solutes and vacancies, in 12 elemental metals, by 30% on average, where our limit for passing is 35%. The 6 vacancies were off by a factor of 1.6 on average (5 too high), and the 12 solutes in cobalt by a factor of 1.6 on average (11 too low). The worst was a magnetic solute, too low by a factor of 4.9 in r²SCAN, but within a quarter in three other functionals. The main method differed from 6 less certain values, among them Ru's only two, by a factor of 2.3 on average. We found no measurement for Rh, Ir or a compound."], "members": [{"member": "Cu: Al on the Cu site", "r²SCAN": 1.15, "PBEsol": 1.07, "RPBE": 1.12, "LAK": 1.31}, {"member": "CoSi2: Al on the Co site", "note": "In r²SCAN it's only metastable, since the same atoms are 0.54 eV lower as a pair: Al on one of Si's sites, near Si on the Co site.", "r²SCAN": 4.85, "PBEsol": 4.8, "RPBE": 4.97, "LAK": 5.03}, {"member": "CoSi2: Al on the Si site", "r²SCAN": 1.16, "PBEsol": 1.1, "RPBE": 1.1, "LAK": 1.21}, {"member": "Ir: Al on the Ir site", "note": "Spin–orbit coupling, which these values lack, raises the small cell's by 15%.", "r²SCAN": 3.83, "PBEsol": 3.79, "RPBE": 3.83, "LAK": 3.92}, {"member": "Mo: Al on the Mo site", "note": "Its r²SCAN energy of formation is about 0.3 eV lower than in the small cell, and so may not have converged.", "r²SCAN": 5.38, "PBEsol": 4.92, "RPBE": 5.22, "LAK": 6.2}, {"member": "NiSi: Al on the Ni site", "r²SCAN": 16.9, "PBEsol": 16.2, "RPBE": 16.1, "LAK": 17.4}, {"member": "NiSi: Al on the Si site", "r²SCAN": 1.74, "PBEsol": 1.69, "RPBE": 1.75, "LAK": 1.77}, {"member": "Rh: Al on the Rh site", "r²SCAN": 3.14, "PBEsol": 3.17, "RPBE": 3.18, "LAK": 3.13}, {"member": "Ru: Al on the Ru site", "r²SCAN": 7.06, "PBEsol": 7.09, "RPBE": 7.13, "LAK": 7.15}, {"member": "Ta: Al on the Ta site", "r²SCAN": 5.53, "PBEsol": 5.17, "RPBE": 5.54, "LAK": 6.31}, {"member": "TiSi2: Al on the Si site", "r²SCAN": 2.77, "PBEsol": 2.74, "RPBE": 2.86, "LAK": 2.75}, {"member": "TiSi2: Al on the Ti site", "r²SCAN": 25.0, "PBEsol": 26.0, "RPBE": 25.4, "LAK": 24.1}, {"member": "Co2Si: Al on the Co site 4c (number 1)"}, {"member": "Co2Si: Al on the Co site 4c (number 2)"}, {"member": "Co2Si: Al on the Si site"}, {"member": "Mo3Si: Al on the Mo site", "r²SCAN": 15.4, "PBEsol": 15.9, "RPBE": 15.7, "LAK": 15.4}, {"member": "Mo3Si: Al on the Si site", "r²SCAN": 0.535, "PBEsol": 0.548, "RPBE": 0.537, "LAK": 0.532}, {"member": "Nb: Al on the Nb site", "r²SCAN": 4.83, "PBEsol": 4.65, "RPBE": 4.82, "LAK": 5.2}, {"member": "NbSi2: Al on the Nb site", "r²SCAN": 62.8, "PBEsol": 60.4, "RPBE": 60.9, "LAK": 63.1}, {"member": "NbSi2: Al on the Si site", "r²SCAN": 5.79, "PBEsol": 5.76, "RPBE": 5.92, "LAK": 5.67}, {"member": "Ni2Si: Al on the Ni site 4c (number 1)", "r²SCAN": 14.5, "PBEsol": 14.5, "RPBE": 14.3, "LAK": 14.9}, {"member": "Ni2Si: Al on the Ni site 4c (number 2)", "r²SCAN": 15.1, "PBEsol": 14.9, "RPBE": 14.7, "LAK": 15.8}, {"member": "Ni2Si: Al on the Si site", "r²SCAN": 2.8, "PBEsol": 2.7, "RPBE": 2.78, "LAK": 2.95}, {"member": "NiSi2: Al on the Ni site", "note": "By our own energies silicon separates from this compound before it reaches its exact composition. Even beside silicon, Ni would occupy more than 2% of the Si sites at 400 °C in r²SCAN and RPBE, though not in PBEsol, so the real crystal may never be dilute in its defects. In r²SCAN it's only metastable, since the same atoms are 0.67 eV lower as a pair: Al on one of Si's sites, near Si on the Ni site.", "r²SCAN": 9.73, "PBEsol": 8.85, "RPBE": 8.61, "LAK": 10.3}, {"member": "NiSi2: Al on the Si site", "note": "By our own energies silicon separates from this compound before it reaches its exact composition. Even beside silicon, Ni would occupy more than 2% of the Si sites at 400 °C in r²SCAN and RPBE, though not in PBEsol, so the real crystal may never be dilute in its defects.", "r²SCAN": 1.9, "PBEsol": 1.68, "RPBE": 1.65, "LAK": 1.99}, {"member": "RuSi (CsCl type): Al on the Ru site", "r²SCAN": 3.59, "PBEsol": 3.62, "RPBE": 3.63, "LAK": 3.54}, {"member": "RuSi (CsCl type): Al on the Si site", "note": "The small cell's value is 67% higher, so the large one's may not have converged. In r²SCAN, PBEsol, RPBE and LAK the program warns that the defect's disturbance fills the supercell.", "r²SCAN": 0.702, "PBEsol": 0.635, "RPBE": 0.623, "LAK": 0.686}, {"member": "TiSi2 (C49): Al on the Si site 4c (number 1)", "r²SCAN": 5.31, "PBEsol": 4.94, "RPBE": 5.3, "LAK": 5.47}, {"member": "TiSi2 (C49): Al on the Si site 4c (number 2)", "r²SCAN": 4.12, "PBEsol": 3.82, "RPBE": 4.15, "LAK": 4.28}, {"member": "TiSi2 (C49): Al on the Ti site", "r²SCAN": 44.5, "PBEsol": 44.1, "RPBE": 46.4, "LAK": 44.7}, {"member": "W: Al on the W site", "note": "Spin–orbit coupling, which these values lack, raises the small cell's by 46%.", "r²SCAN": 8.11, "PBEsol": 6.63, "RPBE": 7.47, "LAK": 12.1}, {"member": "ZrSi2: Al on the Si site 4c (number 1)", "r²SCAN": 3.5, "PBEsol": 3.29, "RPBE": 3.33, "LAK": 3.67}, {"member": "ZrSi2: Al on the Si site 4c (number 2)", "r²SCAN": 4.16, "PBEsol": 3.74, "RPBE": 4.16, "LAK": 4.52}, {"member": "ZrSi2: Al on the Zr site", "r²SCAN": 40.1, "PBEsol": 43.5, "RPBE": 45.4, "LAK": 42.0}, {"member": "Ag: Al on the Ag site", "r²SCAN": 2.18, "PBEsol": 1.78, "RPBE": 2.13, "LAK": 3.12}, {"member": "Au: Al on the Au site", "r²SCAN": 1.84, "PBEsol": 1.76, "RPBE": 1.77, "LAK": 2.05}, {"member": "Ni: Al on the Ni site"}, {"member": "Pd: Al on the Pd site"}, {"member": "Pt: Al on the Pt site"}, {"member": "V: Al on the V site"}]}]}